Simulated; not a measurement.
{"formula": "Co2NiPd6", "space_group": "Fmmm", "property": "electric field gradients and quadrupole couplings", "method": {"name": "r²SCAN", "program": "our DFT code", "known_error": "In our tests on 74 crystals, none a known magnet or with a U, 83 quadrupole couplings lay typically 10% from the measured ones, but small ones can be far off, and in four salts with nearly degenerate d orbitals Fe's Mössbauer splittings were mostly 1.6 to 3 times too large."}, "notes": ["The gradients are for atoms at rest. Vzz is the tensor's principal value of largest size. A coupling is the size of eQVzz/h, for the isotope's tabulated quadrupole moment Q (Stone, IAEA, INDC(NDS)-0833, 2021). A site's number counts its element's sites in the structure's order.", "The gradient at Ni is less sure than the known error says. In our repeats of gradients over 0.3 × 10²¹ V/m² that passed our other checks, our DFT code's and VASP's sizes differed by over a quarter at 17 of 48 sites of Ni and 12 of 44 of Ir, against 4% of all others.", "The gradients are those of the magnetic state, whose order, uneven filling of the orbitals or slight distortion can give a site a gradient or an asymmetry that the structure's symmetry forbids. Where it makes a site's atoms differ, the largest is given. An NQR line leaves out the hyperfine field of that order, which would split it.", "The remaining notes are on the crystal's structure and ground state.", "r²SCAN can give a metal moments that are too large, or that the real one lacks, and can choose the wrong order."], "caution": "Some of these results are doubtful; see the notes after them.", "structure": {"cell": {"a": 3.833, "b": 11.21, "c": 11.528}, "sites": [["Co", "8i", 0, 0, 0.3338], ["Ni", "4a", 0, 0, 0], ["Pd", "8h", 0, 0.3423, 0], ["Pd", "16m", 0, 0.1575, 0.1669]], "relaxed_in": "r²SCAN", "starting_structure": "a guess, made by putting other elements into another crystal's structure, and relaxing or resizing it with learned potentials"}, "values": {"sites": {"Co": {"Vzz_1e21_V_per_m2": -4.34, "asymmetry": 0.37, "Vzz_axis": "along b", "isotope": "59Co", "quadrupole_coupling_size_MHz": 44.0, "highest_NQR_line_MHz": 9.31}, "Ni": {"Vzz_1e21_V_per_m2": -1.82, "asymmetry": 0.19, "isotope": "61Ni", "quadrupole_coupling_size_MHz": 7.15, "highest_NQR_line_MHz": 3.6}, "Pd1": {"Vzz_1e21_V_per_m2": 1.66, "asymmetry": 0.24, "isotope": "105Pd", "quadrupole_coupling_size_MHz": 26.4, "highest_NQR_line_MHz": 7.85}, "Pd2": {"Vzz_1e21_V_per_m2": 2.18, "asymmetry": 0.18, "isotope": "105Pd", "quadrupole_coupling_size_MHz": 34.7, "highest_NQR_line_MHz": 10.3}}}, "ground_state": {"method": "r²SCAN", "program": "our DFT code", "energy_above_hull_meV_per_atom": 0, "magnetic_order": "ferromagnetic"}, "notes_on_the_results": {"notes": ["By Löwdin's projections, Co's d orbitals hold 7.56 electrons, and dxy + dx²−y² − (dxz + dyz)/2 − dz² is −0.12, with z along the axis of Vzz. These counts move charge from anions to cations, so they compare only between sites with like neighbours, and to about 0.03 electron. A positive imbalance makes Vzz more positive, but uneven p orbitals, which aren't counted, often outweigh it.", "The gradient at Pd1 and Pd2 is what is left of large parts that cancel. In our repeats of gradients over 0.3 × 10²¹ V/m² that passed our other checks, our DFT code's and VASP's sizes differed by over a quarter at 3 of 36 sites of Pd and 12 of 55 of Pt.", "At Ni, Pd1 and Pd2, a coarser mesh of k-points may change the gradient by up to a quarter, or by 0.04 × 10²¹ V/m² where it is small."]}, "run_times": {"this_property": ["Our DFT code, r²SCAN single point with electric field gradients, 2 runs (9 atoms, spin-polarised): 1.7 min (1,536 k-points) and 3.2 min (3,000 k-points) on 16 vCPUs (AMD EPYC).", "Our DFT code, r²SCAN single point (9 atoms, 1,296 k-points, spin-polarised): 2.0 min on 16 vCPUs (AMD EPYC).", "Together these used 1.8 vCPU-hours."]}}